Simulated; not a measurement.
{"material": "amorphous Y₀.₈Al₀.₂O₁.₅ on SiGe", "family": "amorphous insulators on silicon, germanium and other cubic channels", "design": {"channel": "SiGe", "host": "Y", "guest": "Al", "share": 0.2, "nitrogen": 0}, "what": "one cell of amorphous Y₀.₈Al₀.₂O₁.₅", "formula": "Al8Y32O60", "method": "Quenched from the melt with the learned potential PET-MAD, which also gave the vibrations, and relaxed with its cell in r²SCAN (our DFT code). The gap with vibrations is from one snapshot, so its difference from the gap at rest is noisy. A gap is at Γ. It passes over one filled level for every 20 anions, and up to as many empty ones that are spread over fewer than ten atoms. The optical permittivity is from r²SCAN in VASP.", "check_against_measurements": {"summary": "This method failed its check, against internal photoemission from one group on 12 channels and photoemission from seven groups on silicon. Between channels, a change in the insulator's conduction edge over the channel's valence edge was 0.68 eV off (root mean square), where 0.5 was allowed and predicting no change gives 0.70. A change of insulator was 0.69 eV off for electrons, against 0.64, and 0.87 for holes, against 0.92. Without silica, both were about twice as far off as predicting no change. Against internal photoemission, the conduction edges of insulators other than silica lay 0.5 eV too low on silicon, on average, and 0.5 eV too high on germanium. Barriers for holes were 0.7 eV too high on average, and Al₂O₃'s and HfO₂'s on silicon 0.9 to 2.3 eV too high. Nine of the alloy channels weren't compared, SiGe among them. The channel's gap, which the barrier for electrons subtracts, is unchecked, as are the density, the permittivity and the bonds.", "properties": {}}, "caveats": ["By our own rule, a cell is partly crystallised if its cations' strongest Bragg peak is over half a perfect crystal's. Glassy ones have 0.15 to 0.4 of it, and some lie between.", "The hybrid's gaps of these glasses can miss those of real films by about 2 eV either way. Silica's is 9.9 eV against a measured 8.9 (Afanas'ev and Stesmans, 2000)."], "quench_ps": 13.8, "partly_crystallised": false, "density_g_cm3": 4.801, "optical_permittivity_zz": 3.647, "gap_ev": {"r2scan": 4.293, "hse06": 5.306, "dielectric_dependent_pbe0": 6.263, "dielectric_dependent_pbe0_with_vibrations": 6.192}, "cations": {"Al": {"anions_around": 4.0, "median_bond_angstrom": 1.763}, "Y": {"anions_around": 6.75, "median_bond_angstrom": 2.315}}, "largest_force_left_ev_angstrom": 0.042, "structure_from_learned_potential": {"lattice_angstrom": [[11.287, 0.0, 0.0], [0.0, 11.287, 0.0], [0.0, 0.0, 11.287]], "sites_fractional": [["Al", 0.4005, 0.9076, 0.9818], ["Y", 0.4038, 0.9432, 0.4316], ["Al", 0.0497, 0.5532, 0.7839], ["Y", 0.6063, 0.463, 0.6408], ["Y", 0.9141, 0.1988, 0.5742], ["O", 0.7465, 0.2848, 0.2158], ["O", 0.1188, 0.8698, 0.9869], ["Y", 0.309, 0.5712, 0.4966], ["O", 0.4631, 0.284, 0.9691], ["O", 0.4971, 0.5963, 0.5319], ["O", 0.0048, 0.0394, 0.2378], ["O", 0.1219, 0.6767, 0.8483], ["O", 0.9069, 0.6969, 0.0075], ["Y", 0.629, 0.3597, 0.0769], ["O", 0.3483, 0.9813, 0.1112], ["O", 0.5534, 0.9593, 0.3171], ["O", 0.0163, 0.292, 0.2166], ["O", 0.4813, 0.4958, 0.1112], ["Y", 0.3632, 0.177, 0.092], ["O", 0.5157, 0.7158, 0.2733], ["Y", 0.8875, 0.887, 0.3016], ["O", 0.056, 0.0657, 0.5116], ["Al", 0.1326, 0.767, 0.3493], ["O", 0.3898, 0.4983, 0.3158], ["Y", 0.7501, 0.6268, 0.8802], ["O", 0.53, 0.8272, 0.5571], ["Y", 0.917, 0.6345, 0.5442], ["Y", 0.9626, 0.9126, 0.5967], ["O", 0.2431, 0.8729, 0.3327], ["O", 0.9049, 0.0332, 0.9491], ["O", 0.0719, 0.5405, 0.6275], ["O", 0.9666, 0.2734, 0.97], ["O", 0.3413, 0.9918, 0.8629], ["Y", 0.6966, 0.0265, 0.9185], ["O", 0.8947, 0.7609, 0.7012], ["Y", 0.8334, 0.3348, 0.8379], ["Y", 0.0969, 0.1724, 0.3407], ["Y", 0.1606, 0.9539, 0.1471], ["O", 0.6098, 0.6763, 0.734], ["O", 0.7705, 0.1825, 0.438], ["Y", 0.6489, 0.1656, 0.6015], ["O", 0.8992, 0.5199, 0.811], ["O", 0.7698, 0.3155, 0.6489], ["O", 0.7628, 0.756, 0.2458], ["O", 0.5524, 0.932, 0.0057], ["Y", 0.3142, 0.5795, 0.8738], ["Y", 0.068, 0.455, 0.3278], ["Y", 0.4103, 0.2817, 0.4102], ["O", 0.7272, 0.2157, 0.9723], ["O", 0.7473, 0.8418, 0.8697], ["Y", 0.1534, 0.3512, 0.6555], ["O", 0.903, 0.5295, 0.3651], ["O", 0.2695, 0.1253, 0.4199], ["Y", 0.6493, 0.7004, 0.424], ["O", 0.4255, 0.4679, 0.7728], ["O", 0.9988, 0.249, 0.7369], ["O", 0.7904, 0.8241, 0.4871], ["O", 0.5816, 0.3429, 0.4818], ["O", 0.1721, 0.6186, 0.3701], ["Y", 0.6098, 0.8578, 0.1746], ["Y", 0.6467, 0.127, 0.2997], ["Y", 0.8413, 0.5921, 0.1738], ["O", 0.7575, 0.0085, 0.1869], ["O", 0.6613, 0.5245, 0.2893], ["O", 0.6478, 0.4258, 0.842], ["O", 0.2805, 0.3904, 0.513], ["Al", 0.5056, 0.3516, 0.8372], ["Y", 0.8815, 0.1696, 0.1148], ["Y", 0.4127, 0.0868, 0.7153], ["Y", 0.1111, 0.3618, 0.0527], ["O", 0.2925, 0.9548, 0.6072], ["O", 0.0389, 0.3111, 0.4709], ["O", 0.2325, 0.1734, 0.6789], ["O", 0.2624, 0.3292, 0.194], ["O", 0.1528, 0.4428, 0.8386], ["O", 0.247, 0.5331, 0.06], ["O", 0.4924, 0.2271, 0.2331], ["O", 0.818, 0.0339, 0.6417], ["O", 0.0246, 0.52, 0.1448], ["Y", 0.7523, 0.3905, 0.3956], ["Al", 0.3379, 0.464, 0.1674], ["Al", 0.4836, 0.7052, 0.6459], ["Y", 0.0983, 0.6776, 0.0543], ["O", 0.049, 0.7882, 0.2157], ["O", 0.7353, 0.5177, 0.0391], ["O", 0.4887, 0.1111, 0.5069], ["O", 0.3328, 0.694, 0.6852], ["O", 0.068, 0.9498, 0.7567], ["O", 0.5167, 0.2541, 0.7186], ["Y", 0.0654, 0.1196, 0.8713], ["Al", 0.5182, 0.5645, 0.2475], ["O", 0.6006, 0.0216, 0.7449], ["Al", 0.2054, 0.0758, 0.5595], ["Y", 0.9428, 0.8487, 0.8866], ["Y", 0.6981, 0.8608, 0.6762], ["Y", 0.2323, 0.844, 0.7877], ["O", 0.3517, 0.7651, 0.9378], ["O", 0.174, 0.1547, 0.0345], ["O", 0.0192, 0.7941, 0.4527], ["O", 0.7407, 0.5558, 0.5334]]}, "structure_after_r2scan": {"lattice_angstrom": [[11.391, 0.057, -0.074], [0.057, 11.476, 0.175], [-0.074, 0.175, 10.642]], "sites_fractional": [["Al", 0.4024, 0.9208, 0.0172], ["Y", 0.4066, 0.9553, 0.4173], ["Al", 0.0507, 0.5629, 0.7794], ["Y", 0.6173, 0.4711, 0.6182], ["Y", 0.9081, 0.1898, 0.5866], ["O", 0.7474, 0.2567, 0.1964], ["O", 0.1273, 0.8629, 0.9989], ["Y", 0.2911, 0.5612, 0.5535], ["O", 0.4099, 0.2491, 0.9087], ["O", 0.4808, 0.5984, 0.5437], ["O", 0.0071, 0.0344, 0.2618], ["O", 0.1166, 0.6847, 0.8433], ["O", 0.9172, 0.6864, 0.0049], ["Y", 0.6376, 0.3543, 0.0534], ["O", 0.3539, 0.9794, 0.1618], ["O", 0.5719, 0.9174, 0.3031], ["O", 0.0098, 0.2979, 0.2375], ["O", 0.4837, 0.4908, 0.0714], ["Y", 0.3585, 0.1665, 0.0863], ["O", 0.551, 0.6958, 0.2187], ["Y", 0.8914, 0.8787, 0.302], ["O", 0.0615, 0.063, 0.5284], ["Al", 0.1341, 0.759, 0.371], ["O", 0.4219, 0.482, 0.299], ["Y", 0.7684, 0.65, 0.8629], ["O", 0.5268, 0.8346, 0.5496], ["Y", 0.9036, 0.6275, 0.5511], ["Y", 0.9573, 0.9124, 0.6033], ["O", 0.2361, 0.871, 0.3645], ["O", 0.9147, 0.0344, 0.958], ["O", 0.0904, 0.5407, 0.6196], ["O", 0.973, 0.2592, 0.9852], ["O", 0.3136, 0.005, 0.9091], ["Y", 0.7138, 0.0488, 0.9057], ["O", 0.8679, 0.7772, 0.7205], ["Y", 0.8685, 0.356, 0.8443], ["Y", 0.1057, 0.1732, 0.3515], ["Y", 0.1634, 0.9491, 0.1705], ["O", 0.6023, 0.7029, 0.7552], ["O", 0.7688, 0.1705, 0.4357], ["Y", 0.6364, 0.181, 0.5928], ["O", 0.8928, 0.5463, 0.7513], ["O", 0.7696, 0.3247, 0.6491], ["O", 0.7806, 0.7422, 0.2394], ["O", 0.5436, 0.9848, 0.009], ["Y", 0.3933, 0.59, 0.8963], ["Y", 0.0819, 0.4542, 0.3616], ["Y", 0.4151, 0.2929, 0.3999], ["O", 0.7247, 0.2346, 0.9276], ["O", 0.7391, 0.8485, 0.9188], ["Y", 0.1492, 0.3454, 0.67], ["O", 0.902, 0.5141, 0.3782], ["O", 0.2782, 0.1251, 0.4362], ["Y", 0.6366, 0.7429, 0.4012], ["O", 0.311, 0.4492, 0.7509], ["O", 0.9998, 0.2395, 0.7479], ["O", 0.7853, 0.8587, 0.4822], ["O", 0.5964, 0.3531, 0.4606], ["O", 0.187, 0.6179, 0.3865], ["Y", 0.6448, 0.848, 0.1228], ["Y", 0.6387, 0.1044, 0.2857], ["Y", 0.8523, 0.5755, 0.1664], ["O", 0.7686, 0.9956, 0.1712], ["O", 0.6806, 0.4831, 0.2275], ["O", 0.5388, 0.4605, 0.8179], ["O", 0.2573, 0.3872, 0.4869], ["Al", 0.4311, 0.3553, 0.7881], ["Y", 0.8972, 0.1543, 0.1303], ["Y", 0.4068, 0.0983, 0.7629], ["Y", 0.1073, 0.3631, 0.0638], ["O", 0.3122, 0.963, 0.6344], ["O", 0.0346, 0.3019, 0.4907], ["O", 0.2234, 0.1674, 0.7074], ["O", 0.2734, 0.326, 0.1897], ["O", 0.0764, 0.433, 0.863], ["O", 0.2593, 0.5342, 0.0463], ["O", 0.5022, 0.2297, 0.2037], ["O", 0.816, 0.0331, 0.6815], ["O", 0.0397, 0.5192, 0.1602], ["Y", 0.7676, 0.362, 0.3668], ["Al", 0.3491, 0.456, 0.1559], ["Al", 0.4849, 0.7156, 0.6467], ["Y", 0.1139, 0.6706, 0.0582], ["O", 0.0563, 0.7833, 0.2258], ["O", 0.7727, 0.4862, 0.9856], ["O", 0.5173, 0.1148, 0.4496], ["O", 0.3461, 0.7012, 0.7141], ["O", 0.0713, 0.9437, 0.7642], ["O", 0.4745, 0.2704, 0.6622], ["Y", 0.0799, 0.1115, 0.8828], ["Al", 0.5408, 0.5474, 0.2183], ["O", 0.5892, 0.0373, 0.7368], ["Al", 0.2106, 0.0703, 0.581], ["Y", 0.946, 0.8557, 0.9041], ["Y", 0.6887, 0.8768, 0.6739], ["Y", 0.2376, 0.8432, 0.8095], ["O", 0.3779, 0.7776, 0.9665], ["O", 0.1634, 0.1386, 0.0785], ["O", 0.0131, 0.7803, 0.4713], ["O", 0.7211, 0.6022, 0.5249]]}, "run_times": ["r²SCAN and HSE06 on the channel's crystal in our DFT code (8 atoms): 40 s on 16 vCPUs (AMD EPYC).", "melt, quench and vibrations of the glass with PET-MAD, 6 runs (100 atoms): 1,628 to 1,835 s each on 4 vCPUs (AMD EPYC, Intel Xeon).", "r²SCAN relaxation of the glass in our DFT code, 6 runs (100 atoms): 88 to 340 s each on 16 vCPUs (AMD EPYC, Intel Xeon).", "levels of the glass in our DFT code, once with HSE06 and twice with dielectric-dependent PBE0, 6 runs (100 atoms): 212 to 380 s each on 16 vCPUs (AMD EPYC, Intel Xeon).", "melt and quench of the insulator on the channel with PET-MAD, 10 runs (229 atoms): 735 to 2,636 s each on 16 vCPUs (AMD EPYC, Intel Xeon).", "r²SCAN relaxation of the stack in our DFT code, 10 runs (229 atoms): 164 to 574 s each on 16 vCPUs (AMD EPYC, Intel Xeon)."]}